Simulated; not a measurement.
{"formula": "Li3InN2", "space_group": "Ia-3", "property": "orbital make-up of the electronic states", "method": {"name": "r²SCAN, with Löwdin's projections of the states", "program": "our DFT code", "known_error": "In our tests on 61 crystals, our DFT code and VASP agreed within 0.05 eV on a centre and 1 point on a share nine times in ten, but another choice of orbitals often changes a share by 10 to 60% of itself, and typically moves a centre by 0.1 eV, or by 0.3 for an early metal's d and 0.7 for a metal's p."}, "notes": ["Our DFT code projects the states on free atoms' orbitals, made orthogonal by Löwdin's method, and our own script averages over energy, so counts and shares are approximate.", "A shell's centre is the mean energy of the middle 80% of its filled states, over all its element's atoms, and its marks are the means around their 10% and 90% points. Its count includes its share of the bonds, so a formally empty shell has one too.", "Energies are from the valence-band top, and states are counted down to −12 eV, or −17 for In 5s. A shell may have gaps between its marks, so its centre is a mean and needn't be a level. Weight in a distant band can pull a mark far out, and the centre too.", "The shares of the highest filled and the lowest empty state are means over any states that are degenerate with them. Those within 0.3 eV can differ, since a flatter band nearby can outweigh that state.", "These states are calculated without spin–orbit coupling, which would split In 5p.", "The remaining notes are on the crystal's structure and ground state.", "The gap in r²SCAN is typically 20 to 30% too narrow, by our tests."], "caution": "Some of these results are doubtful; see the notes after them.", "values": {"filled_shells": {"In 5s": {"electrons_per_atom": 0.8, "centre_eV": -6.11, "lower_mark_eV": -13.7, "upper_mark_eV": -3.3}, "In 5p": {"electrons_per_atom": 1.3, "centre_eV": -3.73, "lower_mark_eV": -11.7, "upper_mark_eV": -1.5}, "N 2p": {"electrons_per_atom": 4.6, "centre_eV": -1.68, "lower_mark_eV": -4.1, "upper_mark_eV": -0.5}}, "shares_within_0.3_eV_of_the_valence_band_top_percent": {"N 2p": 94, "In 5p": 1, "the rest": 5}, "shares_within_0.3_eV_of_the_conduction_band_bottom_percent": {"N 2p": 27, "In 5s": 11, "In 5p": 1, "the rest": 61}, "shares_of_the_highest_filled_state_percent": {"N 2p": 96, "the rest": 4}, "shares_of_the_lowest_empty_state_percent": {"N 2p": 22, "In 5s": 11, "the rest": 67}}, "structure": {"cell": {"a": 10.093}, "sites": [["Li", "48e", 0.1108, 0.1149, 0.8508], ["In", "16c", 0.124, 0.124, 0.124], ["N", "8a", 0, 0, 0], ["N", "24d", 0.2493, 0, 0.25]], "relaxed_in": "r²SCAN", "starting_structure": "a calculated one from the Materials Project"}, "ground_state": {"method": "r²SCAN", "program": "our DFT code", "energy_above_hull_meV_per_atom": 0, "magnetic_order": "none"}, "notes_on_the_results": {"notes": ["What a shell has below the lowest energy that is counted, as in the 2s bands of N, O and F, is left out, so its count can be short. That limit may run through a band here, so the marks and centres of In 5p may depend on it.", "The rest of the states lies in shells that aren't named, such as most elements' outer s, or in no orbital, as between the atoms. At the conduction-band bottom it is so large that the named shells are a poor description. Most metals' empty p shells aren't projected on, so their neighbours' counts and shares take in part of that weight."]}, "run_times": {"this_property": ["Our DFT code, r²SCAN single point with density of states (48 atoms, 4×4×4 k-mesh, 8×8×8 k-mesh for the density of states): 67 s on 16 vCPUs (Intel Xeon)."]}}